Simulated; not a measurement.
{"formula": "YRu2Ge2", "space_group": "I4/mmm", "property": "vacancy", "of": {"defect": "Ge vacancy", "charge": 0}, "method": {"name": "r²SCAN supercell, relaxed in a fixed cell", "program": "dft", "known_error": "In 25 pure metals the vacancy's energy was 0.3 eV from the measured one on average and up to 1.1 eV off; no alloy or metallic compound was checked, and of magnetic compounds only two oxides, whose O vacancies were 0.3 and 0.9 eV too high."}, "notes": ["It is in a supercell of 50 atoms that repeats every 9.5 Å.", "In the compound the chemical potential of Ge is at most its element's, and wherever it is lower, the vacancy costs less by as much."], "values": {"formation_energy_with_its_atom_put_in_its_element_eV": 3.94, "the_same_with_no_atom_moved_eV": 4.65, "element_as": "Ge (space group Fd-3m)", "change_of_net_moment_muB": 0.0}, "structure": {"cell": {"a": 4.242, "c": 9.803}, "sites": [["Y", "2a", 0, 0, 0], ["Ru", "4d", 0, 0.5, 0.25], ["Ge", "4e", 0, 0, 0.3687]], "relaxed_in": "r²SCAN", "starting_structure": "a measured one from the Crystallography Open Database"}, "ground_state": {"method": "r²SCAN", "program": "dft", "energy_above_hull_meV_per_atom": 0, "magnetic_order": "none"}, "notes_on_the_results": {"notes": ["Relaxing moves the nearest atoms: 4 Ru by 0.11 to 0.54 Å inwards; 1 Ge by 0.15 Å inwards. The distances that shorten by 0.4 Å or more, to under 3.6 Å, are 2 Ru–Ru from 3.00 to 2.47 Å and 1 Ru–Ru from 4.24 to 3.59 Å.", "One Y lies 6.8 Å away, about as far as the supercell reaches, yet its bond to one Ge, which is 4.2 Å from the defect, goes from 3.26 to 3.40 Å. So the distortion may be that of the defect and its copies together, and a lone one's may differ. A learned potential (PET-OMat) gave DFT its first guess, and found no other low minimum by pushing the atoms around this vacancy. From the undistorted crystal, DFT reached the same energy. The potential also relaxed nearby atoms of other elements into the empty site. Only its lowest result was a further starting structure for DFT, with one Ru moved in from 4.9 Å away, though the nearest Ru lies at 2.4 Å. That gave no clearly lower form. Also relaxed: the same site from a starting structure with another element's atom in the empty site, 0.09 eV higher (its largest move is Ru's 4.94 Å and its shortest new contact is Ge–Ru at 2.39 Å)."]}, "run_times": {"this_property": ["The learned potential PET-OMat, relaxations of a supercell with a vacancy (49 atoms, 1 defect position): 49 s on 16 vCPUs (AMD EPYC).", "r²SCAN relaxation in a fixed cell, 3 runs (18 k-points): from 50 s (50 atoms, 5 steps) to 3.2 min (49 atoms, 12 steps) on 16 vCPUs, summing to 5.4 min.", "r²SCAN single point, 6 runs (49 atoms): from 33 s (18 k-points) to 3.8 min (180 k-points) on 16 vCPUs (AMD EPYC), summing to 10 min.", "r²SCAN single point, 2 runs (5 atoms): 10 s (180 k-points) and 42 s (1,800 k-points) on 4 vCPUs (AMD EPYC).", "r²SCAN relaxation in a fixed cell, 2 runs (49 atoms, 18 k-points): 2.0 min (spin-polarised, 4 steps) and 2.1 min (6 steps) on 16 vCPUs (Intel Xeon).", "r²SCAN single point, 2 runs (49 atoms, 18 k-points, spin-polarised): 5.1 to 5.8 min each on 4 vCPUs (Intel Xeon).", "r²SCAN single point (49 atoms, 180 k-points, spin-polarised): 5.4 min on 32 vCPUs (AMD EPYC).", "Together these used 9.1 vCPU-hours.", "Its runs, timed or not, include those on the perfect crystal, but not any shared ones behind its element's energy.", "Besides those, the learned potential PET-OMat, relaxations with an atom of another element moved into the empty site: 3 min on 16 vCPUs (AMD EPYC), for 64 vacancies at once."]}}